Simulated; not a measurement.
{"formula": "MgV6O5F19", "space_group": "P1", "property": "orbital make-up of the electronic states", "method": {"name": "r²SCAN+U+rVV10 (U = 1 eV on V), with Löwdin's projections of the states", "program": "our DFT code", "known_error": "In our tests on eleven compounds of Cr to Ni, VASP's U, which acts on other orbitals than our DFT code's, gave the d states 1 to 9 points more of the valence edge, in one made the lowest empty state another band's, and moved the d states' centre up by up to 0.4 eV and the anion's p down by up to 0.6 in the five where those were compared, while another choice of orbitals often changes a share by 10 to 60% of itself."}, "notes": ["Our DFT code projects the states on free atoms' orbitals, made orthogonal by Löwdin's method, and our own script averages over energy, so counts and shares are approximate.", "A shell's centre is the mean energy of the middle 80% of its filled states, over all its element's atoms, and its marks are the means around their 10% and 90% points. Its count includes its share of the bonds, so a formally empty shell has one too.", "What a shell has below the lowest energy that is counted, as in the 2s bands of N, O and F, is left out, so its count can be short.", "Energies are from the valence-band top, and states are counted down to −12 eV. A shell may have gaps between its marks, so its centre is a mean and needn't be a level. Weight in a distant band can pull a mark far out, and the centre too.", "The U lowers the filled states of the shell that it acts on and raises the empty ones, so these figures depend on its size.", "The shares of the highest filled and the lowest empty state are means over any states that are degenerate with them. Those within 0.3 eV can differ, since a flatter band nearby can outweigh that state.", "The rest of the states lies in shells that aren't named, such as most elements' outer s, or in no orbital, as between the atoms. Most metals' empty p shells aren't projected on, so their neighbours' counts and shares take in part of that weight.", "The remaining notes are on the crystal's structure and ground state.", "In our tests on five chlorides and bromides, the gap in r²SCAN with a U was up to 1.5 eV too narrow. We have tested no fluoride, whose gap may be several eV too narrow.", "r²SCAN+U+rVV10 can choose the wrong magnetic order, or give one to a crystal that really has none.", "A U can give moments to a compound with one d electron that really has none, as it does the metal SrVO₃, and VO₂, whose ions really pair."], "caution": "The crystal's structure or ground state is in some doubt; see the notes after the results.", "structure": {"cell": {"a": 5.367, "b": 5.299, "c": 13.302, "alpha": 78.52, "beta": 89.94, "gamma": 90.36}, "sites": [["Mg", "1a", 0.0075, -0.0055, 0.017], ["V", "1a", 0.2612, 0.3588, 0.8348], ["V", "1a", 0.2894, 0.9233, 0.5144], ["V", "1a", 0.3203, 0.6548, 0.1964], ["V", "1a", 0.6941, 0.8402, 0.8362], ["V", "1a", 0.7533, 0.1741, 0.1983], ["V", "1a", 0.7713, 0.4507, 0.5165], ["O", "1a", 0.4616, 0.6826, 0.508], ["O", "1a", 0.4754, 0.0533, 0.8384], ["O", "1a", 0.477, 0.3792, 0.1999], ["O", "1a", 0.5388, 0.8749, 0.1919], ["O", "1a", 0.5389, 0.5645, 0.8332], ["F", "1a", 0.044, 0.9628, 0.1699], ["F", "1a", 0.0541, 0.264, 0.5224], ["F", "1a", 0.0507, 0.6272, 0.8462], ["F", "1a", 0.2177, 0.3747, 0.7065], ["F", "1a", 0.2755, 0.0845, 0.3874], ["F", "1a", 0.2505, 0.7206, 0.0564], ["F", "1a", 0.265, 0.2596, 0.977], ["F", "1a", 0.2213, 0.6224, 0.3221], ["F", "1a", 0.2696, 0.9065, 0.6458], ["F", "1a", 0.5693, 0.1549, 0.5235], ["F", "1a", 0.7371, 0.4481, 0.6461], ["F", "1a", 0.7935, 0.0581, 0.3267], ["F", "1a", 0.7587, 0.7644, 0.9768], ["F", "1a", 0.7547, 0.2239, 0.0561], ["F", "1a", 0.7447, 0.5292, 0.3843], ["F", "1a", 0.7979, 0.9264, 0.711], ["F", "1a", 0.9694, 0.1163, 0.8635], ["F", "1a", 0.9666, 0.4549, 0.1894], ["F", "1a", 0.9806, 0.7667, 0.5095]], "relaxed_in": "r²SCAN+U+rVV10 (U = 1 eV on V)", "starting_structure": "a calculated one from the Materials Project"}, "values": {"filled_shells": {"V 3d": {"electrons_per_atom": 2.7, "centre_eV": -4.62, "lower_mark_eV": -6.2, "upper_mark_eV": -0.9}, "O 2p": {"electrons_per_atom": 4.6, "centre_eV": -3.53, "lower_mark_eV": -5.7, "upper_mark_eV": -1.8}, "F 2p": {"electrons_per_atom": 5.5, "centre_eV": -4.26, "lower_mark_eV": -6.0, "upper_mark_eV": -2.8}}, "shares_within_0.3_eV_of_the_valence_band_top_percent": {"V 3d": 68, "O 2p": 19, "F 2p": 11, "the rest": 2}, "shares_within_0.3_eV_of_the_conduction_band_bottom_percent": {"V 3d": 79, "F 2p": 19, "O 2p": 1, "the rest": 2}, "shares_of_the_highest_filled_state_percent": {"V 3d": 65, "O 2p": 22, "F 2p": 11, "the rest": 2}, "shares_of_the_lowest_empty_state_percent": {"V 3d": 78, "F 2p": 21, "the rest": 1}}, "ground_state": {"method": "r²SCAN+U+rVV10", "program": "our DFT code", "energy_above_hull_meV_per_atom": 39, "magnetic_order": "antiferromagnetic"}, "notes_on_the_results": {"notes": ["The remaining notes are on the crystal's structure and ground state.", "The crystal's relaxation moved far from the starting structure.", "The electrons with a U may settle in several states, and this is the lowest that a search found in this cell."]}, "run_times": {"this_property": ["Our DFT code, r²SCAN+U+rVV10 single point with density of states (62 atoms, 48 k-points, 320-point k-mesh for the density of states, spin-polarised): 60 min on 16 vCPUs (Intel Xeon)."]}}